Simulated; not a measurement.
{"formula": "LiAl(PO4)(OH)", "space_group": "P-1", "property": "Seebeck coefficient against doping and temperature", "of": {"carriers": "holes"}, "method": {"name": "Boltzmann equation at a constant relaxation time, on HSE06's bands with spin–orbit coupling, as our own script fitted them to its levels and r²SCAN's", "program": "The DFT code and BoltzTraP2 26.3.1", "known_error": "In our only tests with gaps over 1 eV in r²SCAN, on three oxides and TiCoSb, whose gaps reach 2.2 eV, it fell short of all 14 measured coefficients, typically by a third."}, "notes": ["BoltzTraP2 interpolated the bands from 344 k-points that symmetry leaves distinct, and misses further points near the edges by about 1 meV.", "Each mass is that of one parabolic band with as many holes and the same conductivity or Seebeck coefficient.", "The values without an axis are for grains of all orientations side by side. In so low a symmetry the axes are the conductivity's principal ones, which are found anew at each doping and temperature.", "While one sign of carrier conducts, the coefficient depends on how the relaxation time changes with energy, and not on its length. The second set of values has scattering in proportion to the density of states, which in doped crystals missed measurements by more, nearly always falling short, and sometimes had the wrong sign.", "Doping only moves the Fermi level in the static crystal's bands, which is crude at 10²¹ per cm³. Phonon drag and polarons are left out, and whether the crystal can be so doped or so heated isn't calculated.", "The remaining notes are on the crystal's structure and ground state.", "The gap in r²SCAN is typically 20 to 30% too narrow, by our tests."], "caution": "Some of these results are doubtful; see the notes after them.", "structure": {"cell": {"a": 5.032, "b": 5.192, "c": 7.037, "alpha": 106.55, "beta": 109.33, "gamma": 97.93}, "sites": [["Li", "2i", 0.2508, 0.6088, 0.1837], ["Al", "1a", 0, 0, 0], ["Al", "1b", 0, 0, 0.5], ["H", "2i", 0.3407, 0.0703, 0.347], ["P", "2i", 0.3255, 0.6411, 0.7674], ["O", "2i", 0.1211, 0.673, 0.8905], ["O", "2i", 0.139, 0.9594, 0.2746], ["O", "2i", 0.2611, 0.7902, 0.6047], ["O", "2i", 0.3034, 0.3319, 0.6611], ["O", "2i", 0.3562, 0.2392, 0.0724]], "relaxed_in": "r²SCAN", "starting_structure": "a measured one from the Crystallography Open Database"}, "values": {"net_doping_per_cm3": [1e+18, 1e+19, 1e+20, 1e+21], "seebeck_coefficient_microvolt_per_K": {"300 K": [735, 537, 339, 146], "600 K": [794, 596, 398, 200], "900 K": [829, 631, 433, 235]}, "seebeck_coefficient_with_scattering_by_density_of_states_microvolt_per_K": {"300 K": [702, 504, 307, 124], "600 K": [776, 577, 379, 185], "900 K": [814, 616, 418, 221]}, "seebeck_coefficient_by_axis_microvolt_per_K": {"best conducting": {"300 K": [732, 534, 336, 141], "600 K": [784, 586, 387, 188], "900 K": [814, 616, 418, 219]}, "second": {"300 K": [744, 546, 348, 161], "600 K": [820, 621, 423, 228], "900 K": [854, 655, 457, 259]}, "third": {"300 K": [739, 540, 343, 151], "600 K": [803, 605, 407, 211], "900 K": [860, 662, 464, 270]}}, "conductivity_over_relaxation_time_1e18_per_ohm_m_s": {"300 K": [0.007, 0.07, 0.7, 6.5], "600 K": [0.0057, 0.057, 0.57, 5.4], "900 K": [0.0048, 0.048, 0.48, 4.6]}, "conductivity_over_relaxation_time_by_axis_1e18_per_ohm_m_s": {"best conducting": {"300 K": [0.015, 0.15, 1.5, 14], "600 K": [0.012, 0.12, 1.1, 11], "900 K": [0.0092, 0.092, 0.91, 8.5]}, "second": {"300 K": [0.0044, 0.044, 0.44, 4.2], "600 K": [0.0041, 0.041, 0.41, 4.1], "900 K": [0.0039, 0.039, 0.39, 3.9]}, "third": {"300 K": [0.0018, 0.018, 0.18, 1.7], "600 K": [0.0015, 0.015, 0.15, 1.4], "900 K": [0.0014, 0.014, 0.14, 1.3]}}, "fermi_level_below_the_valence_band_top_eV": {"300 K": [-0.16, -0.1, -0.04, 0.03], "600 K": [-0.38, -0.26, -0.14, 0.0], "900 K": [-0.6, -0.43, -0.25, -0.06]}, "conductivity_mass_in_electron_masses": {"300 K": [4.0, 4.0, 4.1, 4.3], "600 K": [4.9, 4.9, 5.0, 5.3], "900 K": [5.8, 5.8, 5.9, 6.1]}, "seebeck_mass_in_electron_masses": {"300 K": [6.5, 6.5, 6.4, 5.9], "600 K": [5.1, 5.1, 5.1, 4.8], "900 K": [4.5, 4.5, 4.5, 4.3]}, "highest_power_factor_over_relaxation_time_1e10_W_per_m_K2_s": {"300 K": 14, "600 K": 21, "900 K": 25}, "doping_at_that_power_factor_per_cm3": {"300 K": 7e+20, "600 K": 1e+21, "900 K": 1e+21}, "seebeck_coefficient_at_that_power_factor_microvolt_per_K": {"300 K": 171, "600 K": 200, "900 K": 235}, "gap_of_these_bands_eV": 7.94}, "ground_state": {"method": "r²SCAN", "program": "dft", "energy_above_hull_meV_per_atom": 0, "magnetic_order": "none"}, "notes_on_the_results": {"notes": ["The bands are r²SCAN's, corrected by a fit to HSE06's own levels at 51 k-points. Near the edges the fit misses a point that is left out of it by about 2 meV, on average.", "The bands have a gap of 7.94 eV, against a gap of 6.76 eV in r²SCAN with spin–orbit coupling.", "Within 0.3 eV of their top, the valence bands have maxima at the zone-boundary point k = (0.5, 0, −0.5) (one valley), at the zone-boundary point k = (0.5, 0, 0) (one valley, 0.23 eV lower) and at the zone-boundary point k = (0, 0.5, 0) (one valley, 0.27 eV lower). Here k is in the reciprocal axes of the conventional cell. Valleys with a barrier of under 15 meV between them count as one.", "The highest power factor is sought among the dopings of 10¹⁷ to 10²¹ per cm³ that give the coefficient the carriers' own sign, and leave the Fermi level within 0.5 eV of the gap. At 600 and 900 K it is still rising at one of those limits."]}, "run_times": {"this_property": ["r²SCAN+SOC single point with band energies, 7 runs (18 atoms, 72 k-points): from 11 s (bands at 19 k-points) to 31 s (bands at 136 k-points) on 16 vCPUs (AMD EPYC), summing to 2.2 min.", "Gaussian-process model of a hybrid's correction to the bands, 3 runs: 1 to 2 s each on 4 vCPUs (Intel Xeon), summing to 5 s.", "HSE06+SOC single point with band energies, 2 runs (18 atoms, 36 k-points, light settings): 55 s (bands at 18 k-points) and 60 s (bands at 14 k-points) on 16 vCPUs (AMD EPYC).", "BoltzTraP2, band interpolation and Boltzmann transport (18 atoms, 8 bands, 344 irreducible k-points): 9 s on 4 vCPUs (Intel Xeon).", "BoltzTraP2, band interpolation and search for valleys (18 atoms, 8 bands, 344 irreducible k-points): 6 s on 4 vCPUs (Intel Xeon).", "Together these used 68 vCPU-minutes."]}}